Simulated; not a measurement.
{"formula": "ScTaO4", "space_group": "P2/c", "property": "point defect", "of": {"defect": "W on Ta's site"}, "method": {"name": "r²SCAN supercell at one k-point, searched from several starting structures in PBEsol, relaxed in VASP, given its energies by single points in our DFT code, corrected for its size, and set against HSE06's band edges, with VASP's changes of energy in a larger supercell of 240 atoms", "program": "VASP 6.6.1 for the supercells' structures, with our DFT code for their energies, our DFT code for the band edges and the permittivity, our DFT code for the search for higher spins, and pydefect 0.10.1 for the correction", "known_error": "Twenty donors' levels were 0.15 eV from measured ones on average, but the seven deeper than 0.1 eV were 0.4 off and the worst 1.4; formation energies were 0.5 eV off for Schottky and Frenkel pairs, nearly all in halides, and a like calculation of neutral oxygen vacancies was 0.8 eV off; those tests had no larger supercell. All those tests but the oxygen vacancies' had VASP's energies for the supercells, and not our DFT code's. For those energies the cells weren't relaxed again in our DFT code, which would usually change the energies only slightly. A capture's relaxation and emission peak are more sensitive to that."}, "notes": ["Charges from +1 to −3 were calculated, in a supercell of 96 atoms whose images lie 11.2 Å apart. There, at one mean-value k-point, away from Γ, VASP relaxed 24 defect structures with PBEsol, and then, with r²SCAN, the best at each charge that the defect held. A relaxation stops, often at its first step in the second functional, once it is predicted to gain under 4 meV more in the first or 8 meV in the second, and that gain is counted. One that runs out of steps may have up to 50 meV left. The size correction (after Kumagai and Oba) uses a static permittivity of 19 to 28 by axis.", "Where W has a partly filled d or f shell, its levels are less sure, since r²SCAN misplaces such a shell.", "The remaining notes are on the crystal's structure and ground state.", "In a wide-gap oxide of Ti, V, Nb, Ta, Mo or W, the gap in r²SCAN is typically 0 to 15% below the measured edge of absorption, by our tests."], "caution": "The crystal's structure or ground state is in some doubt; see the notes after the results.", "structure": {"cell": {"a": 4.806, "b": 5.69, "c": 5.111, "beta": 91.41}, "sites": [["Sc", "2e", 0, 0.177, 0.25], ["Ta", "2f", 0.5, 0.6777, 0.25], ["O", "4g", 0.2358, 0.1159, 0.5944], ["O", "4g", 0.2824, 0.3932, 0.0646]], "relaxed_in": "r²SCAN", "starting_structure": "a calculated one from the Materials Project"}, "values": {"host_band_gap_eV": 5.8, "stable_charges": [1, 0, -1, -2, -3], "transition_levels": [{"charges": "+1/0", "above_valence_band_eV": 4.2, "below_conduction_band_eV": 1.6}, {"charges": "0/-1", "above_valence_band_eV": 4.66, "below_conduction_band_eV": 1.15}, {"charges": "-1/-2", "above_valence_band_eV": 5.09, "below_conduction_band_eV": 0.71}, {"charges": "-2/-3", "above_valence_band_eV": 5.13, "below_conduction_band_eV": 0.67}], "formation_energy_with_fermi_level_at_valence_band_top_eV": {"+1": -3.65, "0": 0.55, "-1": 5.21, "-2": 10.3, "-3": 15.43}, "formation_energy_with_fermi_level_in_mid_gap_eV": -0.75, "growth_for_these_energies": {"favours_the_defect": "most", "chemical_potentials_from_elements_at_0_K_eV": {"W": 0.0, "Ta": -3.3}, "in_equilibrium_with": ["solid WO₂ from the Materials Project", "solid Sc₂WO₆ (structure by analogy)"]}, "unpaired_electrons": {"+1": 0, "0": 1, "-1": 2, "-2": 1, "-3": null}, "capture_of_a_carrier": {"charge_before": 0, "captures": "hole", "zero_phonon_line_eV": 4.2, "relaxation_energy_eV": null, "mean_phonon_energy_meV": null, "huang_rhys_factor": null, "classical_barrier_to_nonradiative_capture_eV": null, "emission_peak_if_radiative_eV": null, "emission_width_at_300_K_eV": null}}, "ground_state": {"method": "r²SCAN", "program": "our DFT code", "energy_above_hull_meV_per_atom": 0, "magnetic_order": "none"}, "notes_on_the_results": {"notes": ["Aligned by the mean electrostatic potential, HSE06's valence-band top lies 0.70 eV below r²SCAN's, and its conduction-band bottom 0.45 eV above r²SCAN's, whose gap is 4.65 eV with the supercell's settings. These values leave out spin–orbit coupling, which hardly changes the ground state's gap. Unless it is said below, a deep level stays put while those edges move, so its depth changes by that edge's shift.", "The formation energies and levels are from single points in our DFT code with r²SCAN, at the same k-point, on the structures that VASP relaxed: the perfect cell's and the defect's at charges of +1, 0, −1, −2 and −3. The elements' energies are our DFT code's too, as the chemical potentials are. The structures, the spins, the orbitals that decide which states count, the changes in the larger supercell and the relaxation that follows a capture are VASP's. So are r²SCAN's own gap and band edges above, and the energy by which the perfect crystal traps a carrier, which therefore compares only roughly with the energies here.", "With r²SCAN, VASP also relaxed the states that are stable or nearly so in a larger supercell, of 240 atoms whose images lie 15.4 Å apart, and corrected them likewise. That changed their energies by 0.00 eV at +1, 0.00 eV at 0, +0.01 eV at −1, +0.08 eV at −2 and +0.11 eV at −3. The results include those changes, while the structures, the relaxation that follows a capture and any other state's energy are the first cell's. Counting from the valence-band top, the first cell alone gave (+1/0) at 4.20 eV; (0/−1) at 4.65 eV; (−1/−2) at 5.02 eV; (−2/−3) at 5.11 eV.", "At a charge of +1, it has 6 O at 1.82 to 2.09 Å, where Ta had 6 O at 1.89 to 2.14 Å. At a charge of 0, with one unpaired electron and 81% of the atoms' spin on one W, it has 6 O at 1.84 to 2.10 Å, where Ta had 6 O at 1.89 to 2.14 Å. At a charge of −1, with two unpaired electrons and 82% of the atoms' spin on one W, it has 6 O at 1.94 to 2.10 Å, where Ta had 6 O at 1.89 to 2.14 Å. At a charge of −2, with one unpaired electron and 70% of the atoms' spin on one W, it has 6 O at 1.93 to 2.14 Å, where Ta had 6 O at 1.89 to 2.14 Å, and lies 0.3 Å off the site. At a charge of −3, it has 6 O at 1.97 to 2.18 Å, where Ta had 6 O at 1.89 to 2.14 Å, and lies 0.4 Å off the site.", "Where a closed shell's last filled and first empty orbitals lay close in energy and were at least partly localised, our DFT code relaxed it in r²SCAN both without spin and as a triplet, in the first supercell. For the charge of −1, where they lay 0.92 eV apart, the triplet was then relaxed in VASP too, and there it lies 0.37 eV lower than the closed shell, and so takes its place. For the charge of −3, where they lay 0.85 eV apart, the triplet lies 0.15 eV higher than the closed shell. So the spin at −3 is unsure in r²SCAN. The spins' order may differ in the larger supercell, where they weren't compared. No state with opposed spins and no net moment was sought.", "At a charge of 0 the defect can capture a hole from the valence-band top, which frees 4.20 eV. The energy that the atoms then give to phonons is too sensitive to the small forces that were left on the initial structure, so it isn't given, and nor is what follows from it. Any error in HSE06's gap passes into these energies. The hole is taken from its band's edge, though by this method it first traps itself in this crystal, by 0.59 eV, which would lower the zero-phonon line by as much.", "O₂ is taken as no richer than at 1000 K and 1 bar, and all else is at 0 K. With the Fermi level less than 3.65 eV above the valence-band top, or less than 0.66 eV below the conduction-band bottom, its energy is below zero, so it would form until it had pushed the Fermi level back.", "The charge −2 is stable by only 0.02 eV, which is within this method's error, so it may not be stable at all. Each charge's spin was chosen in PBEsol, unless a triplet was run as above, and at a k-point that splits degenerate levels, so a higher one may be the true one. Only the nearest neighbours are listed, so longer bonds may be left out. In such a compound of Ta, HSE06's gap may be too wide as well as too narrow, and the levels' depths err with it. The edges' error also passes into the formation energies of charged states, and of those with a shallow or localised carrier.", "The remaining notes are on the crystal's structure and ground state.", "Learned potentials relaxed some other structures of this formula and put them higher, and DFT didn't calculate them, so one may still be lower."]}, "run_times": {"this_property": ["Our DFT code, r²SCAN single point, 7 runs: from 14 s (12 atoms, 72 k-points) to 1.8 min (96 atoms, 1 k-point, spin-polarised) on 4 vCPUs, summing to 8.3 min.", "Our DFT code, HSE06 single point with band energies (12 atoms, 40 k-points, bands at 13 k-points): 68 s on 16 vCPUs (AMD EPYC).", "Our DFT code, r²SCAN single point with band energies (12 atoms, 144 k-points, bands at 4 k-points): 10 s on 4 vCPUs (AMD EPYC).", "Our DFT code, r²SCAN DFPT Γ-point phonons, permittivity and Born charges with their ground state (12 atoms, 72 k-points, further k-points of its own for the field's response): 18 s on 16 vCPUs (AMD EPYC).", "pydefect, finite-size charge corrections, 34 runs: 1 to 4 s each on 4 vCPUs, summing to 81 s.", "Our DFT code, r²SCAN relaxation of a supercell's atoms, to compare its spins, 4 runs (96 atoms, 1 k-point): from 95 s (2 steps) to 23 min (spin-polarised, 6 steps) on 4 vCPUs (Intel Xeon), summing to 45 min.", "Its runs, timed or not, include those on the perfect crystal, and any on an element, but not those behind its hull of competing phases."]}}